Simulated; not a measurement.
{"formula": "Gd7RuI12", "space_group": "R-3", "property": "pair of antisites", "of": {"defect": "Gd and Ru on each other's sites", "charge": 0}, "method": {"name": "r²SCAN+rVV10 supercell, relaxed in a fixed cell", "program": "dft", "known_error": "It wasn't checked against measurement; in our tests larger cells changed it by up to 0.52 eV, and may change it by more where the two atoms aren't neighbours or leave their sites."}, "notes": ["Only the neutral defect was calculated, though in a crystal with a gap a charged one may cost less.", "An element's sites are numbered in the order in which the structure lists them.", "The values leave out spin–orbit coupling.", "The remaining notes are on the crystal's structure and ground state.", "The ground state's band edges weren't searched for again with spin–orbit coupling, so its gap with that may be too wide. The ground state's two gaps alone don't show whether spin–orbit coupling has inverted the bands.", "Without a U, the gap in r²SCAN+rVV10 of a compound with moments on an open d shell can be several times too narrow.", "With spin–orbit coupling a gap in r²SCAN+rVV10 is usually too narrow, unless the bands are inverted, so it needn't be nearer the real one than the gap without.", "The magnetic orders were compared without spin–orbit coupling, which is strong on Ru, and can change which is lowest.", "r²SCAN+rVV10 can choose the wrong magnetic order, or give one to a crystal that really has none."], "caution": "Some of these results are doubtful; see the notes after them.", "structure": {"cell": {"a": 15.578, "c": 10.533}, "sites": [["Gd", "3a", 0, 0, 0], ["Gd", "18f", 0.0441, 0.1574, 0.3491], ["Ru", "3b", 0, 0, 0.5], ["I", "18f", 0.0208, 0.5876, 0.1628], ["I", "18f", 0.0532, 0.1888, 0.8426]], "relaxed_in": "r²SCAN+rVV10", "starting_structure": "a calculated one from the Open Quantum Materials Database"}, "values": {"energy_to_exchange_two_nearby_atoms_eV": null}, "ground_state": {"method": "r²SCAN+rVV10", "program": "dft", "energy_above_hull_meV_per_atom": 0, "magnetic_order": "antiferromagnetic"}, "notes_on_the_results": {"notes": ["Those differ slightly, which adds to the error of any difference between the runs, and can by itself fail a check.", "Its energy isn't settled. Of the 50 atoms over 5.1 Å away, it moves 1 by more than the 0.5 Å that is allowed. The largest such move is Gd's 0.59 Å, so the supercell may be too small for it, or the crystal unstable. In a supercell of 80 atoms that repeats every 11.4 Å, the calculation gave 6.66 eV for the exchange of Gd2–Ru (7.15 Å). The swap is set against the supercell relaxed without it, which lies 0.04 eV under the undistorted crystal. The cell's net moment changed by 20.00 μB. A lone swap's energy in this crystal may be very different, so nothing here counts as a value. A learned potential (PET-OMat) gave DFT its first guess. Gd2–Ru (2.71 Å), another Gd2–Ru (2.71 Å), a third Gd2–Ru (2.71 Å) and Gd2–Ru (7.16 Å) don't count, since on relaxing one of the two atoms goes back to its own site, or to another site of its element, or a like atom takes the site that it left. But the exchange of Gd2–Ru (2.71 Å) then leaves another defect, with an atom of Ru 3.1 Å from the nearest Ru site. That takes only about 3.4 eV, on the relaxation's k-points and with no further check, so the crystal may disorder more easily than its swap suggests."]}, "run_times": {"this_property": ["The learned potential PET-OMat, relaxations of a supercell with an antisite pair, 2 runs (80 atoms): 92 s (3 defect positions) and 3.1 min (4 defect positions) on 16 vCPUs (AMD EPYC).", "r²SCAN+rVV10 relaxation in a fixed cell, 12 runs (80 atoms, 4 k-points, spin-polarised): from 6.0 min (7 steps) to 34 min (31 steps) on 16 vCPUs, summing to 4.0 h.", "r²SCAN+rVV10 single point, 31 runs (spin-polarised): from 36 s (40 atoms, 8 k-points) to 18 min (80 atoms, 18 k-points) on 16 vCPUs (AMD EPYC), summing to 2.4 h.", "r²SCAN+rVV10 single point, 2 runs (80 atoms, 4 k-points, spin-polarised): 41 to 67 min each on 16 vCPUs (AMD EPYC).", "Together these used 132 vCPU-hours.", "Its runs, timed or not, include those on the perfect crystal."]}}